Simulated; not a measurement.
{"formula": "ThCmO4", "space_group": "I4_1/amd", "property": "magnetic ground state among collinear orders", "method": {"name": "r²SCAN", "program": "dft", "known_error": "On compounds of Ce, Yb and the actinides in our tests, it told rightly whether a magnet has a net moment or is an antiferromagnet in 29 of 41, and gave moments to 30 of 43 that have no magnetic order."}, "notes": ["The moments are spins alone, and a site's is that within a sphere whose radius is about 0.4 of its atom's shortest bond.", "The values with spin–orbit coupling rest on a further run, with no atom moved and the spins started along c. All the others leave it out.", "Nearly all the compounds of Cm from which the hull is built are copies of like elements' compounds, so a missing competing phase is likelier than usual.", "A partly filled 5f shell has several states in r²SCAN, and a calculation can end in one that is up to 0.1 eV per atom above the lowest, with another gap and another ranking of the magnetic orders.", "The moments on curium are the spins alone, without the orbital moment, which opposes the spin and is usually as large or larger. The real moments on curium, and their order, may be quite different, or they may vanish.", "The fillings of the 5f orbitals in these states weren't compared, so some of the difference between them may not be a coupling of the spins.", "r²SCAN puts the filled 5f levels of curium too high and the empty ones too low, so the real gap may be much wider than r²SCAN's, as it was by 1.5 to 2 eV in our tests of three dioxides."], "caution": "Some of these results are doubtful; see the notes after them.", "structure": {"origin_choice": 2, "cell": {"a": 5.503, "c": 11.015}, "sites": [["Th", "4a", 0, 0.75, 0.125], ["Cm", "4b", 0, 0.25, 0.375], ["O", "16f", 0.2557, 0, 0]], "relaxed_in": "r²SCAN", "starting_structure": "a guess, made by putting other elements into another crystal's structure, with its cell estimated from like compounds, by learned potentials and a fit to DFT's volumes"}, "values": {"magnetic_order": "antiferromagnetic", "kind_of_order_is_decided_in_this_method": true, "net_moment_μB_per_formula_unit": 0.0, "site_moments_μB": {"Cm": [5.86, -5.86]}, "with_spin_orbit": {"sizes_of_spin_moments_μB": {"Cm": 5.63}}, "without_it_on_the_same_k_points": {"sizes_of_spin_moments_μB": {"Cm": 5.86}}, "list_of_orders": [{"order": "the ground state's order (spins opposed in all of the Cm–Cm pairs at 3.90 Å and none at 5.50 Å)", "energy_meV_per_magnetic_atom": -25}, {"order": "spins opposed in 3/4 of the Cm–Cm pairs at 3.90 Å and half at 5.50 Å", "energy_meV_per_magnetic_atom": -20}, {"order": "spins opposed in half of the Cm–Cm pairs at 3.90 Å and all at 5.50 Å", "energy_meV_per_magnetic_atom": -13.7}, {"order": "spins opposed in half of the Cm–Cm pairs at 3.90 Å and none at 5.50 Å", "energy_meV_per_magnetic_atom": -10.3}, {"order": "parallel spins", "energy_meV_per_magnetic_atom": 0}]}, "ground_state": {"method": "r²SCAN", "program": "dft", "energy_above_hull_meV_per_atom": 22}, "notes_on_the_results": {"notes": ["By their coarse meshes of k-points, the list's energies can be several meV off.", "Spins are opposed in all of the Cm–Cm pairs at 3.89 Å and in none at 5.50 Å. The spins form alternating (001) layers, 2.8 Å apart.", "This is the lowest state found from six collinear starts. The list's distances and energies, per Cm, are from rougher runs with fewer k-points, on the structure relaxed from parallel spins. With the two compared states relaxed and with the full k-points, this state lies 26 meV per Cm below parallel spins. The list leaves out further states, from −5.1 up. In the list, the states at −10.3 and 0 are metals."]}}